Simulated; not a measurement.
{"formula": "C9H10NO9Sm", "space_group": "P-1", "property": "band gap", "method": {"name": "HSE06, without phonons or spin–orbit coupling", "program": "our DFT code", "known_error": "In our tests on six semiconductors with 4f electrons in the core, HSE06's gap was narrower than the measured one, mostly an edge of absorption, by 0.35 eV on average and by up to 0.6."}, "notes": ["Real 4f levels can lie within the gap, and absorb light below it.", "Coordinates of k are in the reciprocal axes of the conventional cell.", "The remaining notes are on the crystal's structure and ground state.", "Sm is calculated as trivalent, with its 4f electrons held in the core, so their moment and levels are left out. Its PAW file is pslibrary's, regenerated with an added f projector that was set by agreement with VASP.", "Sm's empty 4f level may really lie below the conduction band, and narrow the gap."], "structure": {"cell": {"a": 7.288, "b": 8.484, "c": 10.357, "alpha": 106.14, "beta": 98.69, "gamma": 94.44}, "sites": [["N", "2i", 0.1715, 0.0467, 0.4143], ["H", "2i", 0.0284, 0.6382, 0.6281], ["H", "2i", 0.0284, 0.7441, 0.261], ["H", "2i", 0.0993, 0.0449, 0.3206], ["H", "2i", 0.163, 0.4989, 0.6038], ["H", "2i", 0.1646, 0.6405, 0.3608], ["H", "2i", 0.268, 0.7374, 0.2537], ["H", "2i", 0.3423, 0.3205, 0.7201], ["H", "2i", 0.3369, 0.7932, 0.5855], ["H", "2i", 0.4071, 0.4516, 0.1043], ["H", "2i", 0.3924, 0.3508, 0.2056], ["Sm", "2i", 0.2668, 0.7429, 0.9057], ["C", "2i", 0.0306, -0.002, 0.0742], ["C", "2i", 0.086, 0.4622, 0.0259], ["C", "2i", 0.1656, 0.7471, 0.3216], ["C", "2i", 0.2127, 0.2001, 0.5101], ["C", "2i", 0.2156, 0.9025, 0.4368], ["C", "2i", 0.306, 0.203, 0.6414], ["C", "2i", 0.3046, 0.9065, 0.5644], ["C", "2i", 0.3481, 0.0584, 0.6676], ["C", "2i", 0.4378, 0.0618, 0.8095], ["O", "2i", 0.0581, 0.9261, 0.8376], ["O", "2i", 0.0615, 0.3623, 0.0916], ["O", "2i", 0.1395, 0.6005, 0.6714], ["O", "2i", 0.165, 0.3257, 0.477], ["O", "2i", 0.164, 0.9199, 0.0968], ["O", "2i", 0.2398, 0.51, -0.0022], ["O", "2i", 0.452, 0.9244, 0.8327], ["O", "2i", 0.5165, 0.587, 0.8259], ["O", "2i", 0.4928, 0.2001, 0.8955]], "relaxed_in": "r²SCAN+rVV10", "starting_structure": "a measured one from the Crystallography Open Database"}, "values": {"band_gap_eV": 3.74, "gap_type": "indirect, but nearly direct", "valence_top_at": "zone-boundary point k = (0, 0.5, −0.5)", "conduction_bottom_at": "Γ", "least_direct_gap_eV": 3.75, "least_direct_gap_at": "Γ"}, "ground_state": {"method": "r²SCAN+rVV10", "program": "our DFT code", "energy_above_hull_meV_per_atom": 120, "band_gap_eV": 2.96, "magnetic_order_without_4f_moments": "none"}, "notes_on_the_results": {"notes": ["The remaining notes are on the crystal's structure and ground state.", "Its volume ends 9% smaller than in the measured structure from which it began. The calculation leaves out thermal and zero-point expansion."]}, "run_times": {"this_property": ["Our DFT code, HSE06 single point with band energies (60 atoms, 18 k-points, bands at 7 k-points): 7.2 min on 32 vCPUs (AMD EPYC)."]}}